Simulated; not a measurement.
{"formula": "Y5PdIn4", "space_group": "P4/mmm", "property": "plasma frequency and Fermi velocity", "method": {"name": "r²SCAN", "program": "The DFT code and BoltzTraP2 26.3.1", "known_error": "In our tests on 28 metals, its plasma frequencies missed the measured ones by 13% in the median and were mostly too high, most of all in the magnets Fe and FeSn, at 1.7 and 2.6 times the measured."}, "notes": ["BoltzTraP2 interpolated the bands from 800 irreducible k-points. The sums over the Fermi surface are at 300 K, without spin–orbit coupling. The plasma frequency is Drude's, unscreened. All electrons are taken to have one mean free path λ, which isn't calculated. Correlations that make electrons heavier are left out.", "These are the figures of the magnetic order that is given, and can change much with that order."], "caution": "The crystal's structure or ground state is in some doubt; see the notes after the results.", "structure": {"cell": {"a": 3.514, "c": 20.611}, "sites": [["Y", "1a", 0, 0, 0], ["Y", "2g", 0, 0, 0.2084], ["Y", "2g", 0, 0, 0.4165], ["Pd", "1d", 0.5, 0.5, 0.5], ["In", "2h", 0.5, 0.5, 0.1042], ["In", "2h", 0.5, 0.5, 0.3119]], "relaxed_in": "r²SCAN", "starting_structure": "a calculated one from the Alexandria database"}, "values": {"plasma_frequency_eV": 3.59, "rms_fermi_velocity_1e5_m_per_s": 4.85, "resistivity_times_mean_free_path_1e-16_ohm_m2": 20.2, "lowest_plasma_frequency_eV": 2.72, "highest_plasma_frequency_eV": 3.95, "resistivity_times_mean_free_path_along_best_axis_1e-16_ohm_m2": 16.9, "resistivity_times_mean_free_path_along_worst_axis_1e-16_ohm_m2": 33.3}, "ground_state": {"method": "r²SCAN", "program": "dft", "energy_above_hull_meV_per_atom": 46, "magnetic_order": "antiferromagnetic", "kind_of_order_is_decided_in_this_method": false}, "notes_on_the_results": {"notes": ["The plasma frequency is 3.95 eV in the ab plane and 2.72 along c, with a root mean square of 3.59. On their own k-mesh, these sums have 0.53 states per eV and atom at the Fermi level.", "The resistivity times λ is 16.9 × 10⁻¹⁶ Ω m² in the ab plane and 33.3 along c, with a harmonic mean of 20.2.", "The remaining notes are on the crystal's structure and ground state.", "The magnetic order is undecided, since the lowest states are too close to rank with confidence. DFT often gives a metal weak moments that the real one lacks, so this one's may not be real."]}, "run_times": {"this_property": ["r²SCAN single point with band energies, 10 runs (20 atoms, 196 k-points, spin-polarised): from 49 s (bands at 36 k-points) to 3.6 min (bands at 320 k-points) on 16 vCPUs, summing to 23 min.", "BoltzTraP2, band interpolation and Boltzmann transport, 5 runs (20 atoms, 34 bands): from 7 s (36 irreducible k-points) to 23 s (800 irreducible k-points) on 4 vCPUs, summing to 62 s.", "Together these used 6.2 vCPU-hours."]}}